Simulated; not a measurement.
{"formula": "BaMnO2Br", "space_group": "Cmcm", "property": "magnetocrystalline anisotropy and orbital moments", "method": {"name": "r²SCAN with spin–orbit coupling, in the projected form, by second variation", "program": "dft", "known_error": "Our tests hardly cover such a crystal, and so don't give its error. r²SCAN has no unique form for spins that can tilt. On 60 random magnets with small cells, in the DFT code but with older PAW data and coarser k-meshes, the spin–orbit part in its multicollinear form, which we trust less, differed from the projected form's by a median of 21%, and had the other sign for 6. In the projected form, second variation came within 10% of self-consistent runs for 56 of the 58 of those that had both."}, "notes": ["These values belong to the calculated collinear order, which may well not be the real one, and another order would have others.", "Spin–orbit coupling is added to the collinear state by second variation. In r²SCAN the spin moments within atomic spheres are Mn ±3.14 μB. This calculation leaves out the U, so its moments and gap differ from the ground state's. Without spin–orbit coupling, and on a rough k-mesh, the gap is about 3.0 eV.", "None of the insulators with first-row d³ or high-spin d⁵ ions that we set against measurement had a measured anisotropy over 0.3 meV per magnetic atom. Where the calculated one was larger, PBE and r²SCAN have differed by as much as a factor of two or three.", "The anisotropy is for 0 K, and includes the dipolar energy. We haven't tested the orbital moments against measurements.", "The remaining notes are on the crystal's structure and ground state.", "In our tests on oxides, the gap in r²SCAN with a U missed measured ones by 0.5 eV on average, and was about as often too wide as too narrow.", "r²SCAN+U can choose the wrong magnetic order, or give one to a crystal that really has none."], "caution": "Some of these results are doubtful; see the notes after them.", "values": {"anisotropy_constant_MJ_per_m3": 0.85, "anisotropy_energy_meV_per_magnetic_atom": 0.59, "easy_axis": "b", "hard_axis": "c", "direction_is_clear_of_the_known_error": null, "orbital_moments_μB": {"spins along b": {"Mn": -0.016}, "spins along a": {"Mn": -0.001}}}, "structure": {"cell": {"a": 6.019, "b": 13.29, "c": 5.529}, "sites": [["Ba", "4c", 0, 0.1175, 0.25], ["Mn", "4c", 0, 0.4948, 0.25], ["O", "8e", 0.286, 0, 0], ["Br", "4c", 0, 0.7359, 0.25]], "relaxed_in": "r²SCAN+U (U = 1.7 eV on Mn)", "starting_structure": "a calculated one from the Alexandria database"}, "ground_state": {"method": "r²SCAN+U", "program": "dft", "energy_above_hull_meV_per_atom": 0, "magnetic_order": "antiferromagnetic"}, "notes_on_the_results": {"notes": ["In the calculated order, spins are opposed in all of the Mn–Mn pairs at 2.77 Å. The real crystal's pattern can be another.", "These values may be far off, even in sign, since it is an insulator whose Mn has 4 of one spin's d orbitals, and none of the other's, over 80% full.", "The easiest direction comes out as b. Spins along a cost 0.59 meV per magnetic atom more, and along c, the hardest, 0.64. The barrier between the first two is K = 0.85 MJ/m³.", "In meV per magnetic atom, the energy along a less that along b is made of +0.60 from spin–orbit coupling in second variation and −0.01 from the dipolar fields between the atoms (without a sample's shape). Half the change in each element's spin–orbit energy is Ba +0.00, Mn +0.59, O −0.01, Br +0.01. That splits what two elements cause together equally between them, and would add up to the first part if second order were exact.", "Orbital moments are means over a site's atoms, projected on orthogonalised (Löwdin) atomic orbitals, in second variation, and positive where parallel to the atom's spin.", "The dipolar part is summed over the spin density of the run without spin–orbit coupling. It leaves out each atom's field on itself, taking an atom to be all the points that lie nearest to it. With touching spheres as the atoms, it would be +0.04 meV per magnetic atom, in place of −0.01.", "In its projected form, r²SCAN sees the spin density only along the direction that is being tested, so a tilt of the spins away from that direction has no exchange field.", "The finest k-mesh has 384 points, with a smearing of 0.05 eV. The directions are compared by their free energies at that smearing. The PAW data and the cutoff, of 594 eV, are the defaults of the DFT code."]}, "run_times": {"this_property": ["r²SCAN single point (10 atoms, 48 k-points, spin-polarised): 20 s on 4 vCPUs (Intel Xeon).", "NumPy and SciPy, dipolar sum over the spin density: 6 s on 4 vCPUs (Intel Xeon).", "r²SCAN single point with force-theorem magnetic anisotropy, continued from the converged state, 2 runs (10 atoms, 48 k-points, spin-polarised): 45 s and 1.8 min (384-point k-mesh for the non-self-consistent bands) on 4 vCPUs (Intel Xeon).", "Together these used 12 vCPU-minutes."]}}